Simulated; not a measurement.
{"formula": "SrRuO3", "space_group": "Pm-3m", "property": "plasma frequency and Fermi velocity", "method": {"name": "r²SCAN", "program": "The DFT code and BoltzTraP2 26.3.1", "known_error": "In our tests on 28 metals, its plasma frequencies missed the measured ones by 13% in the median and were mostly too high, most of all in the magnets Fe and FeSn, at 1.7 and 2.6 times the measured."}, "notes": ["BoltzTraP2 interpolated the bands from 140 irreducible k-points. The sums over the Fermi surface are at 300 K, without spin–orbit coupling. The plasma frequency is Drude's, unscreened. All electrons are taken to have one mean free path λ, which isn't calculated. Correlations that make electrons heavier are left out.", "These are the figures of the magnetic order that is given, and can change much with that order.", "The remaining notes are on the crystal's structure and ground state.", "A real form can lie above another if it is made at high pressure or temperature. DFT can also misrank two forms, as r²SCAN puts rutile above anatase, and hcp Co above bcc.", "Without a U, r²SCAN can turn an insulating oxide or halide with moments into a metal.", "r²SCAN can give a metal moments that are too large, or that the real one lacks, and can choose the wrong order."], "caution": "The crystal's structure or ground state is in some doubt; see the notes after the results.", "values": {"plasma_frequency_eV": 4.13, "rms_fermi_velocity_1e5_m_per_s": 5.85, "resistivity_times_mean_free_path_1e-16_ohm_m2": 16.8, "spin_polarisation_of_current_percent": -60}, "measured": ["Measured on SrRuO3 (Pnma): plasma energy 3.41 eV (film, Drude-Lorentz fit to ellipsometry)."], "structure": {"cell": {"a": 3.938}, "sites": [["Sr", "1a", 0, 0, 0], ["Ru", "1b", 0.5, 0.5, 0.5], ["O", "3c", 0, 0.5, 0.5]], "relaxed_in": "r²SCAN", "starting_structure": "a calculated one from the Materials Project"}, "ground_state": {"method": "r²SCAN", "program": "dft", "energy_above_hull_meV_per_atom": 26, "magnetic_order": "ferromagnetic"}, "notes_on_the_results": {"notes": ["The mean plasma frequency is 1.84 eV for the majority spin and 3.70 eV for the minority spin, which add in squares. In these sums the two spins have 0.04 and 0.19 states per eV and atom, with root-mean-square velocities of 6.23 and 5.76 × 10⁵ m/s. With one relaxation time, the current's spin polarisation is 60%, in favour of the minority spin.", "The remaining notes are on the crystal's structure and ground state.", "The crystal lies 26 meV per atom above another structure of this formula, one from the Materials Project in space group Pnma.", "The ground state leaves out spin–orbit coupling, which is strong on Ru, and can change or remove the moments, and with them the order and any gap."]}, "run_times": {"this_property": ["r²SCAN single point with band energies, 2 runs (5 atoms, 2,048 k-points, spin-polarised): 14 s (bands at 140 k-points) and 17 s (bands at 60 k-points) on 4 vCPUs.", "r²SCAN single point with band energies (5 atoms, 2,048 k-points, bands at 320 k-points, spin-polarised): 6 s on 16 vCPUs (AMD EPYC).", "BoltzTraP2, band interpolation and Boltzmann transport, 2 runs (5 atoms, 8 bands): 9 s (60 irreducible k-points) and 11 s (140 irreducible k-points) on 4 vCPUs (AMD EPYC).", "Together these used 5.0 vCPU-minutes."]}}